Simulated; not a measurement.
{"material": "amorphous SiO₂/largely crystalline HfO₂ with an oxide layer of 75% Th and 25% Ge", "family": "dipole layers between amorphous silica and largely crystalline hafnia", "design": {"dopant": "Ge", "codopant": "Th", "share": 75}, "added_cations_1e14_per_cm2": {"Ge": 1.81, "Th": 5.44}, "method": "Learned potentials made this structure. NEP89 quenched the two films, and PET-MAD relaxed them, and then, with every mass set to 25 u, melted the middle of the stack at 5000 K, held it at 3200 K for 4.5 ps, cooled it to 1400 K in 9 ps and then to 100 K, and relaxed it. r²SCAN at 500 eV (PAW, Γ point, dipole correction) then relaxed it for up to 12 steps, towards 0.12 eV/Å. Atoms tagged 0 stayed where the potentials put them, and those tagged 2 moved as one body. The undoped stacks' and crystalline oxides' values were calculated beforehand in the DFT code, with the same PAW files. A threshold shift is the vacuum step of a blank, which is the same stack with a layer of HfO₂, less this stack's.", "check_against_measurements": "This method missed its check: for six elements, differences between mean shifts were 0.32 V off, where 0.25 was allowed and predicting no change gives 0.44. That supports a large change's direction, and not its size. The other quantities are unchecked. No measured shift was compared for Ge. No measured shift was compared for Th.", "limits": "There is no silicon channel, gate metal or fixed charge, and the layer was put at the interface by hand. The potentials have no explicit long-range electrostatics. PET-MAD's energies favour large dipoles more than r²SCAN's do, so it probably exaggerates differences between layers. The slab's free faces can set its gap. The melt's height is fixed by an assumed volume for each oxide, which the added thickness mostly repeats.", "note": "This is one small glass. Its step scatters from glass to glass by 0.6 to 1.2 V, depending on the layer, so only the mean of many is a prediction. A state's shares are as the DFT code divides it among the atoms, and another division would give other shares.", "zero_of_the_shifts": "The blank only adds HfO₂ to HfO₂, which should shift nothing, yet its vacuum step lies 0.26 ± 0.05 V from that of the stack with no layer, for an unknown cause. So the zero of these shifts is unsure by about that much, and those from the blank were mostly more negative than the measured ones.", "threshold_shift_of_all_cells_V": {"mean": -0.305, "standard_error": 0.062, "cells": 126, "mean_from_the_stack_with_no_layer": -0.036}, "r2SCAN": {"vacuum_step_hafnia_less_silica_eV": -2.368, "slab_gap_eV": 3.191, "highest_filled_state_shares": {"O": 0.92, "Si": 0.02, "Hf": 0.0, "Th": 0.06, "Ge": 0.0}, "lowest_empty_state_shares": {"O": 0.39, "Si": 0.0, "Hf": 0.61, "Th": 0.0, "Ge": 0.0}, "threshold_shift_V": 0.693, "largest_force_left_eV_per_angstrom": 0.084, "dopants": {"Ge": {"effective_coordination_number": 3.9, "oxygen_bond_angstrom": 1.747, "share_of_its_oxygens_on_Si": 0.5, "share_of_its_oxygens_on_Hf": 0.5}, "Th": {"effective_coordination_number": 5.08, "oxygen_bond_angstrom": 2.304, "share_of_its_oxygens_on_Si": 0.5, "share_of_its_oxygens_on_Hf": 0.5}}, "Si_O_Si_bridges": 36, "oxygens_on_one_Si": 24, "O_O_bonds": 0}, "structure_from_the_learned_potentials": {"cell_angstrom": [10.5, 10.5, 30.0], "elements": "O O O Si O O O Si Si Si O O O O Si O O O O O O O O O O Si Si O O O Si Si O Si O O Si O O O Si Si Si O Si O O Si O O O O O O O O Si O Si O O Si Si O Si O Si Si O Si O O O Hf O O Hf O O Hf O O O Hf O O Hf Hf Hf O O Hf Hf O O O Hf Hf O O O O O O O Hf O Hf Hf Hf O O O O O O O Hf O O Hf O O Hf O Hf O O O Hf Hf O Hf O O O O O O O O Hf Hf O O O O Th Th Th O O O Th O O O O O O O Ge O O Th Th O Ge", "tags": "100111011010110110000010100110101110001000001010011100100010110000110111221221111112122221112211212222122111121212221111221121111111212112222121111111111111111111111111", "positions_angstrom": [[1.89, 10.071, 16.842], [8.244, 7.063, 5.295], [1.873, 1.411, 7.114], [8.347, 3.263, 15.342], [3.591, 3.803, 10.697], [2.214, 6.061, 10.312], [1.326, 9.439, 7.384], [6.442, 5.142, 10.682], [10.261, 2.889, 9.687], [7.905, 9.722, 8.591], [2.004, 7.983, 15.233], [9.821, 8.393, 6.573], [5.309, 6.214, 11.149], [8.489, 4.742, 18.102], [4.308, 3.884, 6.504], [2.734, 8.81, 12.215], [1.962, 0.749, 11.653], [9.495, 9.501, 8.92], [7.973, 9.884, 5.38], [5.726, 4.216, 5.78], [7.394, 2.097, 5.648], [3.8, 10.243, 7.609], [4.27, 1.16, 16.866], [7.485, 3.846, 7.697], [8.272, 7.437, 14.288], [7.238, 3.66, 6.084], [0.405, 1.994, 6.864], [0.648, 2.109, 13.332], [7.331, 5.805, 9.461], [1.698, 5.361, 7.85], [5.725, 8.258, 17.049], [2.68, 9.256, 8.231], [5.952, 3.662, 10.099], [2.948, 10.046, 11.203], [10.095, 1.834, 10.882], [7.784, 0.582, 7.71], [1.443, 4.853, 6.32], [3.001, 4.612, 5.809], [1.875, 2.328, 16.867], [8.394, 4.509, 5.305], [8.338, 4.94, 8.555], [3.43, 1.327, 7.504], [1.965, 6.646, 8.79], [0.536, 7.417, 8.846], [6.132, 10.08, 11.235], [4.382, 4.26, 8.108], [9.236, 4.127, 9.63], [0.031, 8.687, 7.976], [7.431, 8.528, 7.552], [2.371, 9.614, 9.756], [4.533, 10.348, 11.053], [6.842, 0.868, 11.876], [0.649, 3.451, 6.227], [0.347, 5.81, 5.516], [6.889, 9.717, 9.83], [4.195, 2.248, 6.416], [9.213, 5.822, 5.832], [9.158, 5.789, 7.458], [0.418, 1.083, 12.087], [9.852, 1.128, 5.984], [6.486, 4.806, 19.513], [4.396, 1.335, 15.207], [8.248, 0.815, 6.156], [3.086, 7.684, 8.171], [8.273, 8.459, 6.137], [10.147, 2.132, 8.259], [2.164, 4.467, 10.83], [4.493, 3.336, 9.452], [3.798, 1.894, 8.976], [1.728, 0.944, 17.688], [1.196, 3.589, 9.92], [6.438, 8.91, 12.354], [9.235, 1.062, 22.429], [5.312, 9.898, 23.13], [5.913, 0.826, 19.188], [4.038, 2.756, 24.327], [5.511, 6.219, 22.817], [4.457, 5.305, 17.995], [1.441, 8.972, 20.698], [4.618, 4.602, 20.154], [5.105, 2.693, 20.733], [9.677, 8.577, 17.45], [0.588, 5.85, 14.474], [2.931, 7.781, 24.074], [2.675, 4.832, 16.17], [1.143, 4.432, 22.634], [5.405, 2.685, 22.787], [7.865, 1.019, 23.965], [0.474, 6.428, 22.617], [2.598, 0.885, 19.039], [4.436, 9.577, 20.785], [7.949, 0.635, 20.361], [2.691, 4.434, 23.936], [3.492, 9.736, 24.522], [8.958, 3.899, 22.12], [7.362, 6.62, 21.8], [0.073, 2.63, 22.894], [4.192, 0.919, 20.2], [6.11, 8.167, 23.619], [6.96, 6.006, 24.314], [3.897, 4.339, 22.291], [6.426, 4.404, 22.41], [9.872, 3.71, 15.882], [8.825, 9.54, 23.927], [1.237, 8.376, 23.164], [1.354, 4.257, 20.346], [7.108, 9.428, 21.153], [6.668, 7.784, 20.2], [3.634, 3.423, 17.218], [8.086, 7.64, 23.488], [0.522, 4.023, 18.602], [9.234, 2.688, 24.447], [8.494, 2.69, 19.773], [1.56, 2.764, 24.499], [1.662, 6.19, 24.378], [1.215, 0.773, 22.959], [9.594, 10.044, 20.397], [9.542, 2.97, 18.031], [9.607, 7.902, 21.98], [4.982, 6.545, 20.708], [10.322, 9.869, 22.366], [3.965, 7.809, 22.416], [2.528, 7.551, 18.661], [6.388, 1.074, 17.19], [6.249, 0.076, 24.705], [6.521, 5.001, 17.431], [5.659, 3.183, 17.244], [3.06, 3.651, 19.283], [6.399, 9.617, 16.551], [3.145, 7.987, 20.502], [8.333, 4.813, 20.356], [10.2, 5.634, 20.622], [7.997, 4.332, 23.812], [7.301, 5.104, 12.07], [6.528, 0.957, 22.4], [2.084, 6.245, 21.031], [5.989, 1.237, 15.021], [6.759, 2.771, 24.295], [9.39, 6.065, 23.824], [3.915, 0.959, 22.451], [4.116, 6.047, 24.336], [2.48, 6.682, 16.891], [2.79, 1.155, 24.098], [8.261, 7.005, 19.388], [8.004, 2.319, 16.672], [9.955, 10.4, 12.586], [8.329, 2.472, 13.991], [9.351, 6.485, 15.796], [6.279, 6.745, 13.143], [10.476, 7.766, 19.441], [4.104, 6.504, 13.852], [8.102, 0.316, 18.303], [0.749, 2.556, 20.983], [1.392, 3.622, 14.573], [1.831, 4.642, 12.401], [3.673, 2.754, 14.955], [0.593, 6.489, 17.341], [6.49, 6.888, 16.59], [3.604, 0.027, 14.566], [9.098, 0.027, 15.566], [0.065, 0.95, 17.921], [2.98, 9.366, 15.684], [7.508, 4.672, 15.523], [4.155, 8.232, 16.445], [7.992, 0.238, 13.623], [2.218, 6.91, 13.027], [5.54, 8.214, 18.636], [9.371, 10.242, 17.209]]}, "structure_after_r2SCAN": {"cell_angstrom": [10.5, 10.5, 30.0], "elements": "O O O Si O O O Si Si Si O O O O Si O O O O O O O O O O Si Si O O O Si Si O Si O O Si O O O Si Si Si O Si O O Si O O O O O O O O Si O Si O O Si Si O Si O Si Si O Si O O O Hf O O Hf O O Hf O O O Hf O O Hf Hf Hf O O Hf Hf O O O Hf Hf O O O O O O O Hf O Hf Hf Hf O O O O O O O Hf O O Hf O O Hf O Hf O O O Hf Hf O Hf O O O O O O O O Hf Hf O O O O Th Th Th O O O Th O O O O O O O Ge O O Th Th O Ge", "tags": "100111011010110110000010100110101110001000001010011100100010110000110111221221111112122221112211212222122111121212221111221121111111212112222121111111111111111111111111", "positions_angstrom": [[1.824, 10.229, 16.751], [8.244, 7.063, 5.295], [1.873, 1.411, 7.114], [8.269, 3.401, 15.249], [3.595, 3.808, 10.694], [2.22, 6.062, 10.307], [1.326, 9.439, 7.384], [6.441, 5.153, 10.677], [10.253, 2.897, 9.681], [7.905, 9.722, 8.591], [1.984, 8.102, 15.173], [9.821, 8.393, 6.573], [5.306, 6.228, 11.145], [8.442, 4.913, 17.983], [4.308, 3.884, 6.504], [2.728, 8.887, 12.232], [1.925, 0.786, 11.601], [9.495, 9.501, 8.92], [7.973, 9.884, 5.38], [5.726, 4.216, 5.78], [7.394, 2.097, 5.648], [3.8, 10.243, 7.609], [4.205, 1.313, 16.782], [7.485, 3.846, 7.697], [8.254, 7.585, 14.24], [7.238, 3.66, 6.084], [0.405, 1.994, 6.864], [0.638, 2.092, 13.339], [7.328, 5.812, 9.453], [1.698, 5.361, 7.85], [5.718, 8.454, 16.927], [2.68, 9.256, 8.231], [5.952, 3.667, 10.102], [2.928, 10.089, 11.182], [10.06, 1.87, 10.894], [7.784, 0.582, 7.71], [1.443, 4.853, 6.32], [3.001, 4.612, 5.809], [1.788, 2.493, 16.806], [8.394, 4.509, 5.305], [8.338, 4.94, 8.555], [3.43, 1.327, 7.504], [1.965, 6.646, 8.79], [0.536, 7.417, 8.846], [6.105, 10.135, 11.204], [4.382, 4.26, 8.108], [9.239, 4.141, 9.63], [0.031, 8.687, 7.976], [7.431, 8.528, 7.552], [2.352, 9.607, 9.754], [4.508, 10.394, 11.012], [6.802, 0.949, 11.808], [0.649, 3.451, 6.227], [0.347, 5.81, 5.516], [6.887, 9.718, 9.831], [4.195, 2.248, 6.416], [9.213, 5.822, 5.832], [9.158, 5.789, 7.458], [0.387, 1.096, 12.076], [9.852, 1.128, 5.984], [6.44, 5.05, 19.413], [4.335, 1.494, 15.122], [8.248, 0.815, 6.156], [3.086, 7.684, 8.171], [8.273, 8.459, 6.137], [10.147, 2.132, 8.259], [2.166, 4.47, 10.819], [4.497, 3.335, 9.448], [3.798, 1.894, 8.976], [1.66, 1.097, 17.606], [1.193, 3.591, 9.924], [6.4, 9.006, 12.369], [9.174, 1.266, 22.341], [5.251, 10.102, 23.042], [5.85, 1.03, 19.101], [3.977, 2.96, 24.24], [5.45, 6.423, 22.729], [4.388, 5.501, 17.873], [1.366, 9.164, 20.596], [4.576, 4.808, 20.053], [5.059, 2.909, 20.644], [9.569, 8.732, 17.355], [0.541, 5.961, 14.379], [2.87, 7.985, 23.986], [2.585, 4.975, 16.096], [1.082, 4.636, 22.547], [5.344, 2.89, 22.699], [7.804, 1.223, 23.878], [0.413, 6.632, 22.529], [2.544, 1.052, 18.946], [4.367, 9.801, 20.691], [7.884, 0.814, 20.259], [2.63, 4.639, 23.849], [3.431, 9.94, 24.435], [8.891, 4.099, 22.029], [7.3, 6.825, 21.73], [0.012, 2.834, 22.806], [4.137, 1.137, 20.1], [6.049, 8.371, 23.531], [6.899, 6.21, 24.227], [3.836, 4.543, 22.204], [6.364, 4.608, 22.322], [9.79, 3.86, 15.805], [8.764, 9.744, 23.84], [1.176, 8.58, 23.077], [1.317, 4.448, 20.275], [7.032, 9.61, 21.059], [6.642, 7.95, 20.1], [3.565, 3.586, 17.119], [8.025, 7.844, 23.401], [0.444, 4.21, 18.56], [9.173, 2.893, 24.359], [8.444, 2.87, 19.658], [1.499, 2.969, 24.412], [1.6, 6.394, 24.29], [1.154, 0.977, 22.871], [9.519, 10.226, 20.313], [9.513, 3.138, 17.914], [9.552, 8.106, 21.907], [4.933, 6.756, 20.613], [10.261, 10.073, 22.278], [3.904, 8.013, 22.328], [2.553, 7.719, 18.594], [6.325, 1.25, 17.099], [6.188, 0.28, 24.617], [6.469, 5.173, 17.32], [5.593, 3.359, 17.178], [3.011, 3.842, 19.203], [6.406, 9.796, 16.396], [3.093, 8.21, 20.425], [8.308, 4.989, 20.217], [10.154, 5.827, 20.541], [7.936, 4.536, 23.725], [7.308, 5.136, 12.061], [6.467, 1.162, 22.313], [2.031, 6.456, 20.968], [5.927, 1.418, 14.941], [6.698, 2.975, 24.208], [9.329, 6.269, 23.737], [3.854, 1.164, 22.364], [4.055, 6.251, 24.248], [2.534, 6.829, 16.833], [2.729, 1.359, 24.01], [8.246, 7.16, 19.316], [7.93, 2.477, 16.592], [9.91, 10.418, 12.558], [8.28, 2.591, 13.912], [9.368, 6.639, 15.718], [6.292, 6.799, 13.112], [10.452, 7.932, 19.318], [4.127, 6.603, 13.882], [8.03, 0.462, 18.212], [0.721, 2.747, 20.909], [1.308, 3.703, 14.507], [1.844, 4.657, 12.392], [3.607, 2.913, 14.895], [0.621, 6.691, 17.28], [6.44, 7.058, 16.48], [3.54, 0.189, 14.483], [9.154, 0.254, 15.483], [0.004, 1.099, 17.878], [2.922, 9.519, 15.596], [7.432, 4.816, 15.418], [4.135, 8.436, 16.37], [7.935, 0.347, 13.568], [2.251, 6.953, 12.998], [5.578, 8.449, 18.52], [9.312, 10.411, 17.12]]}, "run_times": ["melt and quench of 2 cells with the learned potential PET-MAD, 64 runs (168 atoms): 3,576 to 6,918 s each on 4 vCPUs (AMD EPYC, Intel Xeon).", "r²SCAN relaxation, 127 runs (168 atoms): 183 to 1,219 s each on 16 vCPUs (AMD EPYC, Intel Xeon).", "HSE06 single point, 4 runs (168 atoms): 518 to 1,259 s each on 16 vCPUs (AMD EPYC, Intel Xeon)."]}